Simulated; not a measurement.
{"formula": "MnFe2Ga3", "space_group": "Cmmm", "property": "orbital make-up of the electronic states", "method": {"name": "r²SCAN, with Löwdin's projections of the states", "program": "our DFT code", "known_error": "In our tests on 61 crystals, our DFT code and VASP agreed within 0.05 eV on a centre and 1 point on a share nine times in ten, but another choice of orbitals often changes a share by 10 to 60% of itself, and typically moves a centre by 0.1 eV, or by 0.3 for an early metal's d and 0.7 for a metal's p."}, "notes": ["Our DFT code projects the states on free atoms' orbitals, made orthogonal by Löwdin's method, and our own script averages over energy, so counts and shares are approximate.", "A shell's centre is the mean energy of the middle 80% of its filled states, over all its element's atoms, and its marks are the means around their 10% and 90% points. Its count includes its share of the bonds, so a formally empty shell has one too.", "Energies are from the Fermi level, and states are counted down to −12 eV, or −17 for Ga 4s and Ga 4p. A shell may have gaps between its marks, so its centre is a mean and needn't be a level. Weight in a distant band can pull a mark far out, and the centre too.", "Densities of states are of both spins, and are converged to about 5%, except beside narrow peaks and in dips. Those at the Fermi level are averaged over about 0.1 eV, so beside a steep edge they take in its tail.", "The rest of the states lies in shells that aren't named, such as most elements' outer s, or in no orbital, as between the atoms. Most metals' empty p shells aren't projected on, so their neighbours' counts and shares take in part of that weight.", "The remaining notes are on the crystal's structure and ground state.", "r²SCAN puts the magnetic metals Cr, Fe and Co too low in energy beside many of their compounds, so one that has been made can seem unstable, most of all where that element is among its competing phases.", "r²SCAN can give a metal moments that are too large, or that the real one lacks, and can choose the wrong order."], "values": {"filled_shells": {"Mn 3d": {"electrons_per_atom": 5.8, "centre_eV": -2.55, "lower_mark_eV": -4.5, "upper_mark_eV": -0.8}, "Fe 3d": {"electrons_per_atom": 6.8, "centre_eV": -2.71, "lower_mark_eV": -4.6, "upper_mark_eV": -0.8}, "Ga 4s": {"electrons_per_atom": 1.1, "centre_eV": -7.53, "lower_mark_eV": -10.8, "upper_mark_eV": -3.2}, "Ga 4p": {"electrons_per_atom": 2.5, "centre_eV": -4.23, "lower_mark_eV": -8.9, "upper_mark_eV": -1.0}}, "states_at_the_fermi_level_per_eV_per_atom": 0.43, "mean_states_per_eV_per_atom_in_ranges_from_the_fermi_level": {"−1.5 to 0 eV": 0.62, "−0.3 to 0 eV": 0.48, "0 to 0.3 eV": 0.29, "0 to 1.5 eV": 0.49}, "shares_at_the_fermi_level_percent": {"Fe 3d": 53, "Ga 4p": 20, "Mn 3d": 20, "Ga 4s": 2, "the rest": 6}, "states_at_the_fermi_level_per_eV_per_atom_of_its_element": {"Mn 3d": 0.51, "Fe 3d": 0.68, "Ga 4s": 0.014, "Ga 4p": 0.17}}, "structure": {"cell": {"a": 3.744, "b": 11.332, "c": 3.743}, "sites": [["Mn", "2a", 0, 0, 0], ["Fe", "4i", 0, 0.3296, 0], ["Ga", "2c", 0.5, 0, 0.5], ["Ga", "4j", 0, 0.167, 0.5]], "relaxed_in": "r²SCAN", "starting_structure": "a calculated one from the Alexandria database"}, "ground_state": {"method": "r²SCAN", "program": "our DFT code", "energy_above_hull_meV_per_atom": 9, "magnetic_order": "antiferromagnetic"}, "notes_on_the_results": {"notes": ["Within 1.5 eV of the Fermi level the density of states, per eV and atom and averaged over about 0.1 eV, is highest (1.05) at the upper end of that range. Within 1.5 eV of the Fermi level it is lowest (0.24) at +0.25 eV."]}, "run_times": {"this_property": ["Our DFT code, r²SCAN single point with density of states (12 atoms, 500 k-points, 3,249-point k-mesh for the density of states, spin-polarised): 63 s on 16 vCPUs (AMD EPYC)."]}}